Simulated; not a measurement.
{"formula": "Mg2VN3", "space_group": "Cmc2_1", "property": "point defect", "of": {"defect": "Si on V's site"}, "method": {"name": "r²SCAN supercell at one k-point, searched from several starting structures in PBEsol, relaxed in VASP, given its energies by single points in our DFT code, corrected for its size, and set against HSE06's band edges", "program": "VASP 6.6.1 for the supercells' structures, with our DFT code for their energies, our DFT code for the band edges and the permittivity, and pydefect 0.10.1 for the correction", "known_error": "Twenty-four acceptors' levels were 0.26 eV from measured ones on average, and mostly too deep, and localised holes were up to 0.8 eV too deep; formation energies were 0.5 eV off for Schottky and Frenkel pairs, nearly all in halides, and a like calculation of neutral oxygen vacancies was 0.8 eV off. All those tests but the oxygen vacancies' had VASP's energies for the supercells, and not our DFT code's. The cells weren't relaxed again in our DFT code, which would usually change the energies only slightly. A capture's relaxation and emission peak are more sensitive to that."}, "notes": ["Charges from +1 to −1 were calculated, in a supercell of 72 atoms whose images lie 9.8 Å apart. There, at one mean-value k-point, away from Γ, VASP relaxed nine defect structures with PBEsol, and then, with r²SCAN, the best at each charge that the defect held. A relaxation stops, often at its first step in the second functional, once it is predicted to gain under 4 meV more in the first or 8 meV in the second, and that gain is counted. One that runs out of steps may have up to 50 meV left. The size correction (after Kumagai and Oba) uses a static permittivity of 10.4 to 14.4 by axis.", "The remaining notes are on the crystal's structure and ground state.", "The gap in r²SCAN is typically 20 to 30% too narrow, by our tests."], "caution": "Some of these results are doubtful; see the notes after them.", "structure": {"cell": {"a": 9.849, "b": 5.788, "c": 5.05}, "sites": [["Mg", "8b", 0.1648, 0.1661, 0], ["V", "4a", 0, 0.3361, 0.4943], ["N", "4a", 0, 0.3641, 0.1296], ["N", "8b", 0.1484, 0.1839, 0.5824]], "relaxed_in": "r²SCAN", "starting_structure": "a calculated one from the Materials Project"}, "values": {"host_band_gap_eV": 3.06, "stable_charges": [0, -1], "further_charges_may_be_stable": true, "transition_levels": [{"charges": "0/-1", "above_valence_band_eV": 0.88, "below_conduction_band_eV": 2.18, "kind": "hole localised at the defect"}], "formation_energy_with_fermi_level_at_valence_band_top_eV": {"0": 1.79, "-1": 2.67}, "formation_energy_with_fermi_level_in_mid_gap_eV": 1.14, "growth_for_these_energies": {"favours_the_defect": "most", "chemical_potentials_from_elements_at_0_K_eV": {"Si": -2.57, "V": -2.17}, "in_equilibrium_with": ["N₂ gas at 1000 K and 1 bar", "solid Mg₃N₂ from the Materials Project", "solid MgSiN₂ from the Materials Project"]}, "unpaired_electrons": {"0": 1, "-1": 0}, "capture_of_a_carrier": {"charge_before": 0, "captures": "electron", "zero_phonon_line_eV": 2.18, "relaxation_energy_eV": 0.55, "mean_phonon_energy_meV": 71, "huang_rhys_factor": 7.8, "classical_barrier_to_nonradiative_capture_eV": 1.19, "emission_peak_if_radiative_eV": 1.62, "emission_width_at_300_K_eV": 0.5}}, "ground_state": {"method": "r²SCAN", "program": "our DFT code", "energy_above_hull_meV_per_atom": 0, "magnetic_order": "none"}, "notes_on_the_results": {"notes": ["Aligned by the mean electrostatic potential, HSE06's valence-band top lies 0.51 eV below r²SCAN's, and its conduction-band bottom 0.38 eV above r²SCAN's, whose gap is 2.17 eV with the supercell's settings. Unless it is said below, a deep level stays put while those edges move, so its depth changes by that edge's shift.", "The formation energies and levels are from single points in our DFT code with r²SCAN, at the same k-point, on the structures that VASP relaxed: the perfect cell's and the defect's at charges of +1, 0 and −1, and also as the trapped hole distorts it. The elements' energies are our DFT code's too, as the chemical potentials are. The structures, the spins, the orbitals that decide which states count and the relaxation that follows a capture are VASP's. So are r²SCAN's own gap and band edges above.", "At the level (0/−1) the hole is localised on a pair of N that were 2.93 Å apart. Its energy is taken from the orbital that it empties, in the distorted cell with that orbital filled, since r²SCAN would spread it out, and moves with the valence-band top from r²SCAN to HSE06. It isn't known whether the defect can turn positive, since no starting structure put a second hole into the first one's distortion.", "At a charge of −1, it has 4 N at 1.73 to 1.81 Å, where V had 4 N at 1.76 to 1.86 Å. At a charge of 0 the defect has the localised hole. It is shared by two N, which close from 2.93 to 2.76 Å and hold 37% and 34% of its orbital.", "At a charge of 0 the defect can capture an electron from the conduction-band bottom, which frees 2.18 eV. The atoms then move, by 1.1 amu^½ Å in mass-weighted distance, and give 0.55 eV to phonons, so the emission peaks at 1.62 eV. Of that relaxation, 0.18 eV is the correction for the cell's size, mostly for the ions' polarisation beyond it. The motion and its forces are only those within the cell. By the forces that set off that motion, the phonons' mean energy is 71 meV, and so the Huang–Rhys factor is 7.8. That makes the band 0.47 eV wide at half its height in the cold, and 0.50 eV at 300 K. The two states' parabolas cross 1.2 eV up, which is the classical barrier to capture without light. Any error in HSE06's gap passes into these energies. Stiff modes rule the phonons' mean energy, so the Huang–Rhys factor is a lower bound. In our tests in GaN, this method's emission peaks were 0.15 to 0.9 eV too low.", "N₂ is taken as no richer than at 1000 K and 1 bar, and all else is at 0 K. With the Fermi level less than 0.39 eV below the conduction-band bottom its energy is below zero, so it would form until it had pushed the Fermi level back.", "Only the nearest neighbours are listed, so longer bonds may be left out. HSE06 often makes so wide a gap too narrow, by a few tenths of an eV or, in the widest, by over 2 eV, so levels may lie further from one edge or both than is given, and one just inside the true gap may be missed. The edges' error also passes into the formation energies of charged states, and of those with a shallow or localised carrier."]}, "run_times": {"this_property": ["Our DFT code, r²SCAN single point, 6 runs: from 5 s (12 atoms, 72 k-points) to 57 s (72 atoms, 1 k-point, spin-polarised, charged cell) on 4 vCPUs (Intel Xeon), summing to 3.2 min.", "Our DFT code, HSE06 single point with band energies (12 atoms, 64 k-points, bands at 4 k-points): 47 s on 16 vCPUs (Intel Xeon).", "Our DFT code, r²SCAN single point with band energies (12 atoms, 126 k-points, bands at 4 k-points): 15 s on 4 vCPUs (Intel Xeon).", "Our DFT code, r²SCAN DFPT Γ-point phonons, permittivity and Born charges with their ground state (12 atoms, 96 k-points, further k-points of its own for the field's response): 87 s on 4 vCPUs (Intel Xeon Platinum 8175M).", "pydefect, finite-size charge corrections, 17 runs: 2 to 3 s each on 4 vCPUs, summing to 40 s.", "Our DFT code, r²SCAN single point with band energies (12 atoms, 126 k-points, bands at 16 k-points): 13 s on 4 vCPUs (Intel Xeon).", "Its runs, timed or not, include those on the perfect crystal, and any on an element, but not those behind its hull of competing phases."]}}